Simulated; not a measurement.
{"formula": "Co4Ga3Sn", "space_group": "R-3m", "property": "magnetocrystalline anisotropy and orbital moments", "method": {"name": "r²SCAN with spin–orbit coupling, in the projected form, by second variation, summed by tetrahedra", "program": "dft", "known_error": "On 20 ferromagnetic metals in our tests, given their measured structures and orders, it had the measured easy direction for 16 and the anisotropy constant within a factor of two for 10, but another order can reverse its sign. r²SCAN has no unique form for spins that can tilt. On 60 random magnets with small cells, in the DFT code but with smearing, older PAW data and coarser k-meshes, the spin–orbit part in its multicollinear form, which we trust less, differed from the projected form's by a median of 21%, and had the other sign for 6. In the projected form, second variation came within 10% of self-consistent runs for 56 of the 58 of those that had both."}, "notes": ["The anisotropy is for 0 K, and includes the dipolar energy. We haven't tested the orbital moments against measurements.", "The remaining notes are on the crystal's structure and ground state.", "r²SCAN puts the magnetic metals Cr, Fe and Co too low in energy beside many of their compounds, so one that has been made can seem unstable, most of all where that element is among its competing phases. r²SCAN puts grey tin, the reference for Sn, about 0.1 eV per atom too far below white tin, the metal (against the real difference in Mehl et al., arXiv:2010.07168). So a metal's formation energy can be about 0.1 eV too high for each Sn atom, as our fit to measured intermetallics also finds, with a wide scatter. That changes its energy above the hull only where elemental Sn is a competing phase.", "r²SCAN can give a metal moments that are too large, or that the real one lacks, and can choose the wrong order."], "caution": "Some of these results are doubtful; see the notes after them.", "structure": {"cell": {"a": 4.119, "c": 20.573}, "sites": [["Co", "6c", 0, 0, 0.1196], ["Co", "6c", 0, 0, 0.3725], ["Ga", "3a", 0, 0, 0], ["Ga", "6c", 0, 0, 0.2536], ["Sn", "3b", 0, 0, 0.5]], "relaxed_in": "r²SCAN", "starting_structure": "a calculated one from the Alexandria database"}, "values": {"anisotropy_constant_MJ_per_m3": -0.025, "anisotropy_energy_meV_per_magnetic_atom": -0.0039, "easy_plane_at_right_angles_to": "c", "direction_is_clear_of_the_k_point_error": true, "orbital_moments_μB": {"spins along c": {"Co1": 0.033, "Co2": 0.034, "Ga2": -0.002}, "spins along a": {"Co1": 0.039, "Co2": 0.033, "Ga2": -0.001}}}, "ground_state": {"method": "r²SCAN", "program": "dft", "energy_above_hull_meV_per_atom": 96, "magnetic_order": "antiferromagnetic", "kind_of_order_is_decided_in_this_method": false}, "notes_on_the_results": {"notes": ["In the calculated order, spins are opposed in all of the Co2–Co2 pairs at 2.87 Å and in none of the Co1–Co2 pairs at 2.90 Å. An element's sites are numbered as they come in the structure. The real crystal's pattern can be another.", "Spin–orbit coupling is added to the collinear state by second variation. In r²SCAN the spin moments within atomic spheres are Co1 ±0.99, Co2 ±0.77 μB.", "The spins lie in the plane at right angles to c. Along c they cost 0.0039 meV per magnetic atom more, so K = −0.0248 MJ/m³, to within about 0.0042 from the k-points and how they are summed.", "In meV per magnetic atom, the energy along a less that along c is made of +0.0019 from spin–orbit coupling in second variation with smearing, −0.0001 from removing the smearing and −0.0057 from the dipolar fields between the atoms (without a sample's shape). Half the change in each element's spin–orbit energy is Co +0.0062, Ga −0.0021, Sn −0.0018. That splits what two elements cause together equally between them, and would add up to the first part if second order were exact.", "Orbital moments are means over a site's atoms, projected on orthogonalised (Löwdin) atomic orbitals, in second variation, and positive where parallel to the atom's spin.", "The elements' parts nearly cancel, so second variation may be far off a self-consistent result.", "The dipolar part is summed over the spin density of the run without spin–orbit coupling. It leaves out each atom's field on itself, taking an atom to be all the points that lie nearest to it. With touching spheres as the atoms, it would be −0.0058 meV per magnetic atom, in place of −0.0057.", "In its projected form, r²SCAN sees the spin density only along the direction that is being tested, so a tilt of the spins away from that direction has no exchange field.", "The finest k-mesh has 1,568 points. The directions' energies are summed on it by tetrahedra, which have no smearing but converge more slowly with the k-mesh. The density, the spin and orbital moments and the elements' shares have a Gaussian smearing of 0.1 eV. The PAW data and the cutoff, of 561 eV, are the defaults of the DFT code.", "The remaining notes are on the crystal's structure and ground state.", "The magnetic order is undecided, since the lowest states are too close to rank with confidence."]}, "run_times": {"this_property": ["r²SCAN single point (16 atoms, 196 k-points, spin-polarised): 39 s on 4 vCPUs (Intel Xeon).", "NumPy and SciPy, dipolar sum over the spin density: 10 s on 4 vCPUs (Intel Xeon).", "r²SCAN single point with force-theorem magnetic anisotropy, continued from the converged state, 2 runs (16 atoms, 196 k-points, spin-polarised): 2.7 min and 10 min (1,568-point k-mesh for the non-self-consistent bands) on 4 vCPUs (Intel Xeon).", "Together these used 54 vCPU-minutes."]}}